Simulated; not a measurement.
{"material": "amorphous Zr₀.₇Si₀.₃O₂ on SiGe", "family": "amorphous insulators on silicon, germanium and other cubic channels", "design": {"channel": "SiGe", "host": "Zr", "guest": "Si", "share": 0.3, "nitrogen": 0}, "what": "one periodic stack of amorphous Zr₀.₇Si₀.₃O₂ and SiGe(001), with two interfaces", "formula": "Zr28Ge44O96Si56", "method": "A stack is periodic, with two abrupt interfaces on SiGe(001), and has no native oxide, interlayer, hydrogen or fixed charge. The insulator has just enough extra anions to take the electrons of the faces' cut bonds. The channel is an unstrained, ordered cell of eight atoms, and not a random alloy. The insulator was melted and quenched between the faces by the learned potential PET-MAD, with every mass set to 25 u, under restraints that keep the channel whole, its back bonds free of anions, the anions apart and the film unpolarised. Then r²SCAN relaxed it for up to about eight steps at one k-point, with the channel's inner planes held, and lined up the two sides by the potentials at their atoms. The insulator's edges are medians over 6 cells of the glass alone, which PET-MAD quenched and r²SCAN relaxed. They are from PBE0 with 1/ε∞ of exact exchange, in one snapshot of PET-MAD's zero-point and 300 K vibrations. The channel's edges are HSE06's at r²SCAN's lattice, with the valence edge raised as spin–orbit coupling raises r²SCAN's. The code is our DFT code, but for the channel's lattice and spin–orbit shift and the glass's ε∞, which are VASP's.", "check_against_measurements": {"summary": "This method failed its check, against internal photoemission from one group on 12 channels and photoemission from seven groups on silicon. Between channels, a change in the insulator's conduction edge over the channel's valence edge was 0.68 eV off (root mean square), where 0.5 was allowed and predicting no change gives 0.70. A change of insulator was 0.69 eV off for electrons, against 0.64, and 0.87 for holes, against 0.92. Without silica, both were about twice as far off as predicting no change. Against internal photoemission, the conduction edges of insulators other than silica lay 0.5 eV too low on silicon, on average, and 0.5 eV too high on germanium. Barriers for holes were 0.7 eV too high on average, and Al₂O₃'s and HfO₂'s on silicon 0.9 to 2.3 eV too high. Nine of the alloy channels weren't compared, SiGe among them. The channel's gap, which the barrier for electrons subtracts, is unchecked, as are the density, the permittivity and the bonds.", "properties": {}}, "caveats": ["The potential feels no long-range field, and it sets where the ions near the interface end up, and so the interface's dipole. Melting eight pairs again in r²SCAN moved their mean barriers by up to 0.7 eV, and the standard errors leave that out.", "A stack has a gap if r²SCAN gives it over 0.3 eV at its one k-point. The others are averaged in, and the mean is unsound if they are the majority.", "By our own rule, a cell is partly crystallised if its cations' strongest Bragg peak is over half a perfect crystal's. Glassy ones have 0.15 to 0.4 of it, and some lie between.", "The hybrid's gaps of these glasses can miss those of real films by about 2 eV either way. Silica's is 9.9 eV against a measured 8.9 (Afanas'ev and Stesmans, 2000)."], "this_stack": {"electron_barrier_ev": 1.365, "hole_barrier_ev": 3.979, "r2scan_gap_at_one_k_point_ev": 0.854}, "mean_of_all_stacks": {"electron_barrier_ev": 1.697, "hole_barrier_ev": 3.646, "percent_with_a_gap": 90.0}, "partly_crystallised": false, "strongest_bragg_peak_of_the_cations": 0.189, "mean_atom_of_the_channel_faces": {"bonds_to_insulator_anions": 2.062, "bonds_to_insulator_cations": 0.0, "bonds_along_the_face": 0.0, "share_with_under_four_bonds": 0.0}, "largest_force_left_ev_angstrom": 0.059, "quench_ps": 13.8, "structure_from_learned_potential": {"lattice_angstrom": [[11.106, 0.0, 0.0], [0.0, 11.106, 0.0], [0.0, 0.0, 30.796]], "sites_fractional": [["Si", 0.0101, 0.0224, 0.4425], ["Ge", 0.2223, 0.2145, 0.4461], ["Si", 0.991, 0.4575, 0.459], ["Ge", 0.253, 0.7804, 0.4534], ["Si", 0.491, 0.9194, 0.4703], ["Ge", 0.7678, 0.2651, 0.4521], ["Si", 0.533, 0.5241, 0.4512], ["Ge", 0.7393, 0.7257, 0.451], ["Si", 0.1186, 0.3697, 0.4054], ["Ge", 0.3952, 0.1092, 0.4097], ["Si", 0.119, 0.8791, 0.4028], ["Ge", 0.3817, 0.6331, 0.4107], ["Si", 0.6249, 0.3792, 0.4065], ["Ge", 0.8772, 0.1346, 0.4009], ["Si", 0.6165, 0.8741, 0.4094], ["Ge", 0.8969, 0.614, 0.4117], ["Si", 0.0036, 0.2542, 0.3577], ["Ge", 0.2524, 0.0052, 0.3609], ["Si", 0.0015, 0.747, 0.3616], ["Ge", 0.2501, 0.5036, 0.3642], ["Si", 0.5015, 0.2511, 0.3622], ["Ge", 0.7429, 0.9998, 0.3626], ["Si", 0.5021, 0.751, 0.3615], ["Ge", 0.7545, 0.5034, 0.3627], ["Si", 0.1223, 0.125, 0.3156], ["Ge", 0.3778, 0.375, 0.3156], ["Si", 0.1223, 0.625, 0.3156], ["Ge", 0.3778, 0.875, 0.3156], ["Si", 0.6223, 0.125, 0.3156], ["Ge", 0.8778, 0.375, 0.3156], ["Si", 0.6223, 0.625, 0.3156], ["Ge", 0.8778, 0.875, 0.3156], ["Si", 0.0027, 0.0, 0.2705], ["Ge", 0.2472, 0.25, 0.2705], ["Si", 0.0027, 0.5, 0.2705], ["Ge", 0.2472, 0.75, 0.2705], ["Si", 0.5027, 0.0, 0.2705], ["Ge", 0.7472, 0.25, 0.2705], ["Si", 0.5027, 0.5, 0.2705], ["Ge", 0.7472, 0.75, 0.2705], ["Si", 0.1223, 0.375, 0.2254], ["Ge", 0.3778, 0.125, 0.2254], ["Si", 0.1223, 0.875, 0.2254], ["Ge", 0.3778, 0.625, 0.2254], ["Si", 0.6223, 0.375, 0.2254], ["Ge", 0.8778, 0.125, 0.2254], ["Si", 0.6223, 0.875, 0.2254], ["Ge", 0.8778, 0.625, 0.2254], ["Si", 0.0027, 0.25, 0.1803], ["Ge", 0.2472, 0.0, 0.1803], ["Si", 0.0027, 0.75, 0.1803], ["Ge", 0.2472, 0.5, 0.1803], ["Si", 0.5027, 0.25, 0.1803], ["Ge", 0.7472, 0.0, 0.1803], ["Si", 0.5027, 0.75, 0.1803], ["Ge", 0.7472, 0.5, 0.1803], ["Si", 0.1223, 0.125, 0.1352], ["Ge", 0.3778, 0.375, 0.1352], ["Si", 0.1223, 0.625, 0.1352], ["Ge", 0.3778, 0.875, 0.1352], ["Si", 0.6223, 0.125, 0.1352], ["Ge", 0.8778, 0.375, 0.1352], ["Si", 0.6223, 0.625, 0.1352], ["Ge", 0.8778, 0.875, 0.1352], ["Si", 0.0051, 0.0001, 0.0906], ["Ge", 0.2482, 0.2509, 0.0873], ["Si", 0.0024, 0.4954, 0.089], ["Ge", 0.2505, 0.749, 0.0912], ["Si", 0.5038, 0.0011, 0.0903], ["Ge", 0.7551, 0.2471, 0.0904], ["Si", 0.5042, 0.496, 0.0922], ["Ge", 0.7534, 0.746, 0.0899], ["Si", 0.1143, 0.3705, 0.0408], ["Ge", 0.3912, 0.1313, 0.0434], ["Si", 0.1264, 0.875, 0.0472], ["Ge", 0.3829, 0.6216, 0.0487], ["Si", 0.6274, 0.3745, 0.0489], ["Ge", 0.8932, 0.1304, 0.0444], ["Si", 0.6285, 0.8761, 0.0478], ["Ge", 0.8824, 0.6207, 0.0434], ["Si", 0.0296, 0.2183, 0.9912], ["Ge", 0.2463, 0.0121, 0.0028], ["Si", 0.0216, 0.7376, 0.0032], ["Ge", 0.2268, 0.527, 0.0047], ["Si", 0.541, 0.237, 0.001], ["Ge", 0.7458, 0.0183, 0.0042], ["Si", 0.5272, 0.729, 0.0083], ["Ge", 0.7282, 0.5131, 0.9999], ["O", 0.9955, 0.8975, 0.5418], ["O", 0.7351, 0.4502, 0.9471], ["Zr", 0.8869, 0.4577, 0.7117], ["Zr", 0.3754, 0.6306, 0.7215], ["O", 0.2149, 0.6929, 0.733], ["O", 0.9002, 0.9593, 0.4707], ["O", 0.7302, 0.2037, 0.5043], ["O", 0.8757, 0.3742, 0.4707], ["Zr", 0.6962, 0.9611, 0.6182], ["O", 0.1624, 0.9542, 0.714], ["O", 0.7812, 0.607, 0.8227], ["O", 0.4482, 0.7909, 0.9708], ["O", 0.2945, 0.5708, 0.871], ["O", 0.5766, 0.9388, 0.751], ["O", 0.8523, 0.2031, 0.5807], ["O", 0.5212, 0.8061, 0.5017], ["O", 0.6546, 0.2217, 0.8903], ["O", 0.9729, 0.4361, 0.5977], ["O", 0.5668, 0.4311, 0.8397], ["O", 0.6377, 0.6091, 0.4752], ["Si", 0.4194, 0.8931, 0.9355], ["O", 0.4244, 0.652, 0.658], ["Zr", 0.0196, 0.5957, 0.6336], ["O", 0.3465, 0.346, 0.8935], ["Zr", 0.9163, 0.8812, 0.9074], ["O", 0.3393, 0.9961, 0.661], ["O", 0.5828, 0.7471, 0.8234], ["O", 0.9078, 0.3801, 0.7678], ["O", 0.3761, 0.8242, 0.8919], ["O", 0.1845, 0.5209, 0.6126], ["O", 0.7363, 0.8445, 0.8864], ["O", 0.0497, 0.1335, 0.6581], ["Zr", 0.4552, 0.0861, 0.5566], ["Zr", 0.0617, 0.3704, 0.7995], ["O", 0.2805, 0.8012, 0.8188], ["O", 0.9805, 0.2323, 0.942], ["O", 0.7889, 0.5994, 0.7362], ["O", 0.3025, 0.7493, 0.597], ["O", 0.4555, 0.2532, 0.5336], ["O", 0.1051, 0.3343, 0.8655], ["O", 0.8051, 0.8651, 0.8054], ["O", 0.349, 0.9109, 0.4586], ["O", 0.9999, 0.1817, 0.8122], ["O", 0.5224, 0.6149, 0.5727], ["Zr", 0.6152, 0.7459, 0.5512], ["Zr", 0.4137, 0.8332, 0.6375], ["O", 0.0594, 0.4853, 0.5042], ["O", 0.6176, 0.4123, 0.7519], ["Si", 0.347, 0.4881, 0.9099], ["O", 0.954, 0.8039, 0.9642], ["O", 0.6259, 0.986, 0.8372], ["Si", 0.7521, 0.1418, 0.5501], ["O", 0.6417, 0.1361, 0.9882], ["O", 0.8388, 0.5792, 0.6557], ["Zr", 0.0222, 0.1547, 0.8834], ["Zr", 0.211, 0.1054, 0.6188], ["O", 0.5224, 0.9014, 0.5865], ["Si", 0.6866, 0.8472, 0.8367], ["O", 0.2672, 0.4814, 0.9529], ["O", 0.4559, 0.4473, 0.486], ["Zr", 0.9549, 0.269, 0.6284], ["O", 0.9644, 0.0365, 0.7401], ["Si", 0.3752, 0.3584, 0.5151], ["O", 0.0356, 0.7668, 0.676], ["O", 0.7785, 0.9923, 0.5456], ["O", 0.4255, 0.4136, 0.6332], ["O", 0.7827, 0.7828, 0.5085], ["Zr", 0.7178, 0.6965, 0.6824], ["Zr", 0.9996, 0.9539, 0.6723], ["O", 0.0702, 0.9845, 0.9009], ["Zr", 0.8615, 0.0476, 0.7956], ["O", 0.1412, 0.1254, 0.9881], ["O", 0.7778, 0.8521, 0.7091], ["Si", 0.4096, 0.2803, 0.6511], ["O", 0.3337, 0.0439, 0.7506], ["O", 0.3922, 0.1801, 0.6131], ["Zr", 0.1291, 0.0865, 0.7619], ["Zr", 0.1257, 0.4153, 0.5599], ["O", 0.515, 0.2156, 0.7757], ["Si", 0.6557, 0.9368, 0.7084], ["O", 0.054, 0.5417, 0.8104], ["O", 0.119, 0.2489, 0.5879], ["O", 0.2495, 0.3021, 0.4957], ["O", 0.3129, 0.4473, 0.551], ["O", 0.2959, 0.9631, 0.9498], ["O", 0.6777, 0.064, 0.6838], ["Zr", 0.3683, 0.5603, 0.6025], ["O", 0.0575, 0.3747, 0.6768], ["O", 0.509, 0.3129, 0.9587], ["Zr", 0.6628, 0.2448, 0.7204], ["O", 0.8088, 0.3076, 0.6815], ["O", 0.7968, 0.997, 0.9496], ["Zr", 0.6492, 0.5843, 0.781], ["O", 0.147, 0.2781, 0.7458], ["O", 0.2885, 0.3134, 0.8139], ["O", 0.5905, 0.8611, 0.6675], ["O", 0.1058, 0.112, 0.4673], ["O", 0.034, 0.5687, 0.7095], ["O", 0.3794, 0.0331, 0.8407], ["Zr", 0.461, 0.3804, 0.7946], ["Si", 0.2457, 0.2835, 0.8635], ["Zr", 0.6043, 0.389, 0.9092], ["O", 0.0439, 0.7054, 0.5877], ["O", 0.2121, 0.1461, 0.8771], ["O", 0.6291, 0.6386, 0.9908], ["O", 0.8621, 0.056, 0.8673], ["O", 0.3802, 0.8266, 0.7087], ["O", 0.4354, 0.5731, 0.7846], ["Si", 0.1886, 0.354, 0.7016], ["O", 0.0019, 0.7658, 0.7616], ["Si", 0.0743, 0.7051, 0.7229], ["O", 0.2056, 0.7638, 0.5075], ["Zr", 0.942, 0.6817, 0.8146], ["O", 0.8648, 0.9745, 0.633], ["Si", 0.308, 0.9518, 0.7107], ["Zr", 0.6762, 0.0518, 0.9007], ["Zr", 0.1528, 0.8342, 0.5641], ["O", 0.284, 0.4591, 0.7157], ["O", 0.1242, 0.9425, 0.622], ["O", 0.5119, 0.2494, 0.6859], ["O", 0.124, 0.9862, 0.8123], ["Zr", 0.4901, 0.0483, 0.7926], ["O", 0.7389, 0.1418, 0.7682], ["O", 0.2845, 0.0142, 0.5663], ["O", 0.7193, 0.7792, 0.6058], ["Zr", 0.2368, 0.946, 0.8608], ["O", 0.5769, 0.6623, 0.7237], ["O", 0.4847, 0.5289, 0.916], ["O", 0.1264, 0.6451, 0.9886], ["Si", 0.8708, 0.9035, 0.5179], ["O", 0.5175, 0.0371, 0.4989], ["O", 0.988, 0.7636, 0.8683], ["O", 0.269, 0.2593, 0.6715], ["O", 0.6345, 0.1188, 0.5824], ["Zr", 0.3943, 0.6954, 0.8422], ["O", 0.5291, 0.9827, 0.9278]]}, "structure_after_r2scan": {"lattice_angstrom": [[11.106, 0.0, 0.0], [0.0, 11.106, 0.0], [0.0, 0.0, 30.796]], "sites_fractional": [["Si", 0.0077, 0.0176, 0.4407], ["Ge", 0.2203, 0.2087, 0.4443], ["Si", 0.9873, 0.4545, 0.4556], ["Ge", 0.2515, 0.7765, 0.4515], ["Si", 0.4905, 0.9139, 0.4678], ["Ge", 0.7649, 0.264, 0.4495], ["Si", 0.5285, 0.5168, 0.4477], ["Ge", 0.7345, 0.7175, 0.4493], ["Si", 0.1173, 0.3636, 0.4045], ["Ge", 0.4, 0.107, 0.4103], ["Si", 0.119, 0.8758, 0.4018], ["Ge", 0.3779, 0.6293, 0.4096], ["Si", 0.6224, 0.3736, 0.4041], ["Ge", 0.8744, 0.132, 0.4002], ["Si", 0.6174, 0.8669, 0.4089], ["Ge", 0.8956, 0.6138, 0.4112], ["Si", 0.0006, 0.2515, 0.3568], ["Ge", 0.253, 0.0057, 0.3611], ["Si", 0.0003, 0.746, 0.3608], ["Ge", 0.2474, 0.4996, 0.3631], ["Si", 0.4964, 0.2481, 0.3609], ["Ge", 0.7409, 0.9962, 0.3619], ["Si", 0.4994, 0.7483, 0.3609], ["Ge", 0.7532, 0.5012, 0.3621], ["Si", 0.1223, 0.125, 0.3156], ["Ge", 0.3778, 0.375, 0.3156], ["Si", 0.1223, 0.625, 0.3156], ["Ge", 0.3778, 0.875, 0.3156], ["Si", 0.6223, 0.125, 0.3156], ["Ge", 0.8778, 0.375, 0.3156], ["Si", 0.6223, 0.625, 0.3156], ["Ge", 0.8778, 0.875, 0.3156], ["Si", 0.0027, 0.0, 0.2705], ["Ge", 0.2472, 0.25, 0.2705], ["Si", 0.0027, 0.5, 0.2705], ["Ge", 0.2472, 0.75, 0.2705], ["Si", 0.5027, 0.0, 0.2705], ["Ge", 0.7472, 0.25, 0.2705], ["Si", 0.5027, 0.5, 0.2705], ["Ge", 0.7472, 0.75, 0.2705], ["Si", 0.1223, 0.375, 0.2254], ["Ge", 0.3778, 0.125, 0.2254], ["Si", 0.1223, 0.875, 0.2254], ["Ge", 0.3778, 0.625, 0.2254], ["Si", 0.6223, 0.375, 0.2254], ["Ge", 0.8778, 0.125, 0.2254], ["Si", 0.6223, 0.875, 0.2254], ["Ge", 0.8778, 0.625, 0.2254], ["Si", 0.0027, 0.25, 0.1803], ["Ge", 0.2472, 0.0, 0.1803], ["Si", 0.0027, 0.75, 0.1803], ["Ge", 0.2472, 0.5, 0.1803], ["Si", 0.5027, 0.25, 0.1803], ["Ge", 0.7472, 0.0, 0.1803], ["Si", 0.5027, 0.75, 0.1803], ["Ge", 0.7472, 0.5, 0.1803], ["Si", 0.1223, 0.125, 0.1352], ["Ge", 0.3778, 0.375, 0.1352], ["Si", 0.1223, 0.625, 0.1352], ["Ge", 0.3778, 0.875, 0.1352], ["Si", 0.6223, 0.125, 0.1352], ["Ge", 0.8778, 0.375, 0.1352], ["Si", 0.6223, 0.625, 0.1352], ["Ge", 0.8778, 0.875, 0.1352], ["Si", 0.0041, 0.0007, 0.0905], ["Ge", 0.2483, 0.2502, 0.0871], ["Si", 0.0011, 0.4954, 0.0886], ["Ge", 0.2497, 0.7496, 0.0908], ["Si", 0.5027, 0.0014, 0.09], ["Ge", 0.754, 0.2485, 0.0902], ["Si", 0.5028, 0.496, 0.0918], ["Ge", 0.7518, 0.7468, 0.0899], ["Si", 0.115, 0.3702, 0.0398], ["Ge", 0.389, 0.1286, 0.0418], ["Si", 0.1236, 0.8751, 0.0465], ["Ge", 0.3816, 0.6215, 0.0476], ["Si", 0.6251, 0.3733, 0.0477], ["Ge", 0.8907, 0.1298, 0.0435], ["Si", 0.6259, 0.8754, 0.0468], ["Ge", 0.8792, 0.6207, 0.0428], ["Si", 0.0284, 0.2177, 0.9914], ["Ge", 0.2414, 0.0109, 0.0016], ["Si", 0.02, 0.7369, 0.0032], ["Ge", 0.2255, 0.5272, 0.0035], ["Si", 0.539, 0.2345, 0.0001], ["Ge", 0.7423, 0.0181, 0.0038], ["Si", 0.5258, 0.7279, 0.0071], ["Ge", 0.7243, 0.5128, 0.9993], ["O", 0.9886, 0.8927, 0.5404], ["O", 0.7307, 0.4497, 0.9459], ["Zr", 0.8817, 0.4542, 0.709], ["Zr", 0.3682, 0.6274, 0.7193], ["O", 0.2069, 0.6888, 0.7313], ["O", 0.897, 0.9536, 0.4686], ["O", 0.7263, 0.1989, 0.5017], ["O", 0.8715, 0.3728, 0.4686], ["Zr", 0.6902, 0.9619, 0.6183], ["O", 0.1558, 0.9531, 0.7123], ["O", 0.7761, 0.6012, 0.8176], ["O", 0.4445, 0.787, 0.9692], ["O", 0.2916, 0.5687, 0.8671], ["O", 0.5692, 0.9336, 0.7502], ["O", 0.8476, 0.1976, 0.5781], ["O", 0.5202, 0.7987, 0.4994], ["O", 0.6519, 0.2203, 0.8891], ["O", 0.9699, 0.429, 0.5939], ["O", 0.5558, 0.42, 0.8395], ["O", 0.6353, 0.5985, 0.4716], ["Si", 0.4146, 0.8903, 0.9348], ["O", 0.4128, 0.6497, 0.6557], ["Zr", 0.0144, 0.5888, 0.6301], ["O", 0.3367, 0.3452, 0.8924], ["Zr", 0.912, 0.8767, 0.9072], ["O", 0.3329, 0.9932, 0.6597], ["O", 0.5796, 0.7468, 0.8217], ["O", 0.905, 0.3748, 0.7644], ["O", 0.3728, 0.824, 0.8903], ["O", 0.1793, 0.5158, 0.6082], ["O", 0.7319, 0.8435, 0.8852], ["O", 0.0453, 0.1303, 0.6564], ["Zr", 0.4506, 0.0806, 0.5543], ["Zr", 0.0571, 0.3658, 0.7979], ["O", 0.2831, 0.8044, 0.8167], ["O", 0.975, 0.2306, 0.942], ["O", 0.7816, 0.5946, 0.7311], ["O", 0.2963, 0.7472, 0.5946], ["O", 0.4494, 0.2466, 0.5306], ["O", 0.0946, 0.3318, 0.8646], ["O", 0.7986, 0.864, 0.8037], ["O", 0.3471, 0.9054, 0.4584], ["O", 0.9955, 0.1769, 0.8104], ["O", 0.5156, 0.6152, 0.5705], ["Zr", 0.6102, 0.7463, 0.5504], ["Zr", 0.4055, 0.8309, 0.6359], ["O", 0.0555, 0.4823, 0.5014], ["O", 0.6131, 0.4093, 0.7506], ["Si", 0.3406, 0.4888, 0.9077], ["O", 0.9531, 0.7973, 0.9623], ["O", 0.6211, 0.9863, 0.8364], ["Si", 0.7469, 0.1366, 0.5475], ["O", 0.6404, 0.1355, 0.9842], ["O", 0.8342, 0.575, 0.6512], ["Zr", 0.0136, 0.1537, 0.8839], ["Zr", 0.2061, 0.1018, 0.6169], ["O", 0.5175, 0.8984, 0.5851], ["Si", 0.6812, 0.8478, 0.8357], ["O", 0.2575, 0.4879, 0.9497], ["O", 0.4489, 0.4385, 0.4817], ["Zr", 0.9511, 0.2637, 0.6252], ["O", 0.9582, 0.032, 0.7396], ["Si", 0.3701, 0.3532, 0.5124], ["O", 0.0311, 0.7652, 0.6736], ["O", 0.7725, 0.9872, 0.5431], ["O", 0.4196, 0.4113, 0.6303], ["O", 0.7777, 0.7772, 0.507], ["Zr", 0.7118, 0.6934, 0.6768], ["Zr", 0.994, 0.9511, 0.6707], ["O", 0.0639, 0.9825, 0.8989], ["Zr", 0.8539, 0.0465, 0.7948], ["O", 0.1392, 0.1248, 0.9846], ["O", 0.7695, 0.8479, 0.7057], ["Si", 0.4044, 0.2781, 0.6485], ["O", 0.3288, 0.0403, 0.7493], ["O", 0.3876, 0.1763, 0.611], ["Zr", 0.1237, 0.0828, 0.7612], ["Zr", 0.1233, 0.4075, 0.5554], ["O", 0.5046, 0.2149, 0.773], ["Si", 0.6468, 0.9319, 0.7074], ["O", 0.0476, 0.5374, 0.8073], ["O", 0.1132, 0.2418, 0.5853], ["O", 0.2414, 0.2981, 0.4951], ["O", 0.311, 0.444, 0.5483], ["O", 0.2904, 0.9607, 0.9478], ["O", 0.6694, 0.0598, 0.6827], ["Zr", 0.3611, 0.5584, 0.5997], ["O", 0.0523, 0.3709, 0.6737], ["O", 0.5016, 0.309, 0.9575], ["Zr", 0.6565, 0.2438, 0.7187], ["O", 0.8006, 0.3057, 0.6795], ["O", 0.7943, 0.9928, 0.9488], ["Zr", 0.6431, 0.5819, 0.7759], ["O", 0.1415, 0.2753, 0.7432], ["O", 0.2756, 0.3136, 0.8127], ["O", 0.5799, 0.8605, 0.666], ["O", 0.1041, 0.1056, 0.4658], ["O", 0.0281, 0.5657, 0.7054], ["O", 0.3749, 0.0374, 0.8395], ["Zr", 0.452, 0.3785, 0.794], ["Si", 0.2359, 0.283, 0.8628], ["Zr", 0.5984, 0.3861, 0.9096], ["O", 0.0392, 0.7008, 0.5853], ["O", 0.2042, 0.145, 0.876], ["O", 0.6268, 0.6388, 0.9878], ["O", 0.8563, 0.0558, 0.8662], ["O", 0.371, 0.8224, 0.7067], ["O", 0.4339, 0.5709, 0.782], ["Si", 0.1825, 0.3503, 0.699], ["O", 0.9926, 0.7599, 0.7589], ["Si", 0.0671, 0.7011, 0.7203], ["O", 0.1998, 0.7597, 0.5055], ["Zr", 0.9361, 0.6782, 0.8128], ["O", 0.8592, 0.9769, 0.6313], ["Si", 0.3015, 0.9491, 0.7095], ["Zr", 0.6717, 0.0517, 0.9017], ["Zr", 0.1472, 0.8309, 0.5617], ["O", 0.2766, 0.4571, 0.7124], ["O", 0.1178, 0.9399, 0.6201], ["O", 0.5081, 0.2489, 0.683], ["O", 0.125, 0.9818, 0.8109], ["Zr", 0.486, 0.0481, 0.7917], ["O", 0.7301, 0.1376, 0.7663], ["O", 0.2798, 0.0095, 0.5647], ["O", 0.7131, 0.7769, 0.6072], ["Zr", 0.2345, 0.948, 0.8611], ["O", 0.5705, 0.6577, 0.7187], ["O", 0.4788, 0.5273, 0.9139], ["O", 0.1258, 0.6465, 0.9881], ["Si", 0.8651, 0.8984, 0.5156], ["O", 0.5186, 0.0279, 0.4986], ["O", 0.9803, 0.7608, 0.8662], ["O", 0.2642, 0.2566, 0.6689], ["O", 0.6301, 0.115, 0.5804], ["Zr", 0.393, 0.6962, 0.8405], ["O", 0.5233, 0.981, 0.9267]]}, "definitions": "The barrier for holes is the channel's valence edge less the insulator's, and that for electrons is the insulator's conduction edge less the channel's. By our own rule, the glass's valence edge passes over one filled level for every 20 anions, which in oxides usually puts it 0.2 to 0.7 eV under the highest, and with nitrogen can put it further. Its conduction edge passes over up to as many empty levels that are spread over fewer than ten atoms.", "run_times": ["r²SCAN and HSE06 on the channel's crystal in our DFT code (8 atoms): 40 s on 16 vCPUs (AMD EPYC).", "melt, quench and vibrations of the glass with PET-MAD, 6 runs (102 atoms): 1,764 to 1,959 s each on 4 vCPUs (AMD EPYC).", "r²SCAN relaxation of the glass in our DFT code, 6 runs (102 atoms): 129 to 312 s each on 16 vCPUs (AMD EPYC, Intel Xeon).", "levels of the glass in our DFT code, once with HSE06 and twice with dielectric-dependent PBE0, 6 runs (102 atoms): 191 to 314 s each on 16 vCPUs (AMD EPYC, Intel Xeon).", "melt and quench of the insulator on the channel with PET-MAD, 10 runs (224 atoms): 493 to 1,827 s each on 16 vCPUs (AMD EPYC, Intel Xeon).", "r²SCAN relaxation of the stack in our DFT code, 10 runs (224 atoms): 147 to 304 s each on 16 vCPUs (AMD EPYC, Intel Xeon)."]}